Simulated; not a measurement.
{"formula": "Sr6Fe(CN2)2N3", "space_group": "P2_12_12", "property": "band gap and magnetic moments under pressure", "method": {"name": "r²SCAN, from cells of slightly less and more volume with the shape and atoms relaxed, at 0 K", "program": "dft", "known_error": "In our tests of r²SCAN on nine mostly stiff crystals without moments, the gap's dE/d ln V was on average 1.0 eV from the measured one and its dE/dP 7 meV per GPa, though a soft crystal's error per GPa can be many times that, and those tests say nothing of a magnet's slopes."}, "notes": ["The remaining notes are on the crystal's structure and ground state.", "r²SCAN can choose the wrong magnetic order, or give one to a crystal that really has none."], "caution": "Some of these results are doubtful; see the notes after them.", "values": {"gap_slope_with_pressure_meV_per_GPa": null, "gap_slope_with_log_volume_eV": null, "least_direct_gap_slope_with_log_volume_eV": null, "log_moment_slope_with_log_volume": 0.1, "hydrostatic_bulk_modulus_GPa": 61.1}, "structure": {"cell": {"a": 9.91, "b": 14.722, "c": 3.851}, "sites": [["Sr", "4c", 0.0712, 0.3903, 0.4457], ["Sr", "4c", 0.099, 0.8333, 0.9858], ["Sr", "4c", 0.244, 0.5572, 0.9459], ["Fe", "2a", 0, 0, 0.5181], ["C", "4c", 0.2266, 0.2195, 0.6794], ["N", "2b", 0, 0.5, 0.9384], ["N", "4c", 0.1333, 0.2484, 0.8591], ["N", "4c", 0.1681, 0.9448, 0.5221], ["N", "4c", 0.1712, 0.6922, 0.4713]], "relaxed_in": "r²SCAN", "starting_structure": "a measured one from the Crystallography Open Database"}, "ground_state": {"method": "r²SCAN", "program": "dft", "energy_above_hull_meV_per_atom": 0, "band_gap_eV": 1.17, "magnetic_order": "antiferromagnetic", "kind_of_order_is_decided_in_this_method": false}, "notes_on_the_results": {"notes": ["With 2% less and more volume (steps of 0.02 in ln V), and the shape and atoms relaxed, in the same magnetic order, the pressure changes by +1.28 and −1.16 GPa, which is a bulk modulus of 61.1 GPa. Each 1% of volume changes a by 0.25%, b by 0.36% and c by 0.40%.", "The r²SCAN gap changes by −61 meV when squeezed and by +33 meV when stretched. Those make no single slope. The squeezed side alone gives a dE/d ln V of 3.04 eV and the stretched side 1.66, and neither counts as a result.", "The least direct gap changes by −61 meV when squeezed and by +33 meV when stretched. Those make no single slope. The squeezed side alone gives a dE/d ln V of 3.04 eV and the stretched side 1.66, and neither counts as a result.", "The integral of the spin density's size, which is 0.22 μB per atom, changes by −0.20% when squeezed and by +0.20% when stretched, so d ln m/d ln V is 0.10.", "The remaining notes are on the crystal's structure and ground state.", "Without a U, the gap in r²SCAN of a compound with moments on an open d shell can be several times too narrow."]}, "run_times": {"this_property": ["r²SCAN relaxation in a fixed cell, 7 runs (64 atoms, 40 k-points, spin-polarised): from 4.6 min (3 steps) to 7.5 min (5 steps) on 16 vCPUs (AMD EPYC), summing to 41 min.", "r²SCAN single point with band energies, 3 runs (64 atoms, 40 k-points, bands at 19 k-points, spin-polarised): 3.0 to 4.4 min each on 16 vCPUs (AMD EPYC), summing to 12 min.", "Together these used 14 vCPU-hours."]}}